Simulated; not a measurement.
{"fragment": "H", "formula": "H", "covered_by": "H*, 12 in the cell, or 11.9 a nm²", "face": "RhAl(110)", "about": "Part of a network of reactions for the thermal atomic layer deposition of RhAl on itself. The slab was cut from the crystal at rev-vdW-DF2's lattice (a = 2.990 Å), and is 6.4 Å thick, with its lowest 50% of atoms held and Al and Rh outermost. In rev-vdW-DF2 it had the lowest surface energy of 8 endings of 5 low-index faces that aren't polar, each in its smallest cell, at chemical potentials midway between those of the film's equilibria with its two neighbouring solids. In rev-vdW-DF2's tests of this slab with Cl, CO and an adatom, a finer k-mesh than the energies' moved an energy of adsorption by up to 0.04 eV (2.3%), a wider cell (where the site was the same) by 0.009 eV (0.5%), and more held layers by 0.06 eV (3.7%), where the percentages are of those energies' mean size.", "method": "Plane-wave PAW DFT in our DFT code. rev-vdW-DF2 made the structures and vibrations, from starts that learned potentials proposed, and r²SCAN+rVV10, optB88-vdW and RPBE are single points on those structures. optB88-vdW is close kin to rev-vdW-DF2, so their agreement shows little. RPBE has no dispersion, so it binds large fragments too weakly, to the slab and to each other. A star marks what is adsorbed. Energies are electronic, with no zero-point energy unless they say so. PET-MAD ran with D3 dispersion. The slab is Al32Rh32, with its lowest 32 atoms held, in a cell of 1.01 nm² by 20 Å, with a dipole correction. Its k-mesh is 2×2 shifted for structures and 3×3 for energies, which are extrapolated from a Gaussian smearing of 0.2 eV. Each energy had a search for lower electronic states. rev-vdW-DF2's also tested for a magnet, and the other methods have spin only where it found one. In a bond or a structure the slab's atoms are marked (s) and the layer's (l), and z is from the slab's highest atom under the layer alone. Atoms count as bonded within 1.22 times the sum of their covalent radii plus 0.1 Å, and hollows of different stacking aren't told apart. Wavenumbers are with the slab held still, so by the reduced mass the stretch of a bond to one of its atoms is too low, by up to about half where that atom is much the lighter. The layer is held still too, so the stretch of a heavy atom's bond to one of its light atoms can be several times too low. The layer's copies are spectators, and whatever the equation names is added to them. Every structure has that same count, which stay whole on the slab but are arranged anew, and its energy is taken against the layer alone, as its own search arranged it, which needn't be the lowest way. What is added can squeeze the spectators into the rest of a small cell, which can cost more than on a wide face at this coverage. Only a metal atom that is added, bare or in a complex, may bond to spectators, and not if one of its ligands is their like. Any other bond to one counts as another species, and so as another step. Whether such a layer would form, or last at a process's temperature, isn't tested here.", "the_layer_alone_in_rev-vdW-DF2": {"copies_by_their_bonds": {"H to 1 Rh": 8, "H to 1 Al and 1 Rh": 4}}, "known_errors": ["Against 9 binding energies of H, O and small molecules on Ru, Rh and Ir, derived from measurements, the mean absolute error was 0.33 eV (29% of the mean size) in rev-vdW-DF2, 0.49 (43%) in r²SCAN+rVV10, 0.33 (29%) in optB88-vdW and 0.29 (25%) in RPBE. In rev-vdW-DF2, all of them were too strong. RPBE's error is mostly that of NH₃ and two alkanes, which it binds too weakly or not at all. In rev-vdW-DF2, 7 differences between them of over 0.2 eV (0.61 on average) were 25% off, and 100% had the right sign. So rev-vdW-DF2 missed our pass mark (0.2 eV and 25%, with differences under 50% off and 85% right in sign). Trends between faces are barely tested. No measured case had a halogen, a precursor or a large ligand, or was on Mo or a compound.", "That check is of clean faces. Among spectators only two values were checked, water's binding among O on Ru and CO's barrier to burning among O on Rh (with 0.44 of a layer, against the measured 0.5), and the mean absolute error was 0.18 eV (20% of the mean size) in rev-vdW-DF2, 0.33 (37%) in r²SCAN+rVV10, 0.18 (21%) in optB88-vdW and 0.27 (30%) in RPBE. These are too few for a pass.", "A lower arrangement may exist. A fragment that is no step's reactant has seldom had such a start.", "Of 161 random states and tops on covered faces, a search twice as long from another seed found one lower by over 0.1 eV for 29 (18%), by 1.12 eV at most, and only a higher one for 25. It found one for 1 of the 2 that had none.", "In 14 random cases with no spin in the narrower cells, VASP's r²SCAN+rVV10 gave the saddles' heights over their two ends within 0.008 eV of this program's on average (1.0% of their mean size), and 0.04 eV at worst."], "search": "The learned potential PET-MAD relaxed 72 starts, and then 32 changes to the lowest. Some were set aside, as a spectator rose out of contact with the slab (4 starts); it bonded to a spectator (2 starts). Another learned potential relaxed the lowest again. DFT relaxed 5 of the proposed structures.", "reaction": "0.5 H2(g) → H*", "its_energy_eV": {"covered": {"rev-vdW-DF2": -0.12, "r²SCAN+rVV10": -0.24, "optB88-vdW": -0.05, "RPBE": 0.02, "range": "0.26 eV, 242% of their mean size (0.19 eV without RPBE)", "signs": "too near zero to tell"}, "clean": {"rev-vdW-DF2": -0.49, "r²SCAN+rVV10": -0.6, "optB88-vdW": -0.43, "RPBE": -0.37}}, "rise_from_the_clean_face_eV": {"rev-vdW-DF2": 0.38, "r²SCAN+rVV10": 0.36, "optB88-vdW": 0.38, "RPBE": 0.38, "range": "0.02 eV, 5% of their mean size (0.02 eV without RPBE)", "signs": "agree"}, "in_rev-vdW-DF2": {"bonded": "H to 1 Rh", "bonded_on_the_clean_face": "H to 1 Al and 2 Rh", "bonds_to_the_slab_Å": {"H1–Rh(s)": [1.63]}, "bader_charge_e": -0.28, "work_function_eV": {"the_layer_alone": 4.74, "with_it": 4.64}, "wavenumbers_cm-1": "399 648 1774", "to_the_nearest_spectators_Å": ["H1–H(l) 2.10", "H1–H(l) 2.38", "H1–H(l) 3.14"], "structure_Å": "H1 0.00 0.00 1.17; Rh(s) -0.93 0.50 -0.08; H(l) -1.66 1.28 1.16; H(l) 1.57 -1.79 1.20; H(l) 1.79 2.58 1.14"}, "run_times": ["a search for a fragment's layers with the learned potential PET-MAD (88 atoms): 1,037 s on 16 vCPUs (AMD EPYC).", "anneals by molecular dynamics, and relaxations with a learned potential, and not DFT (76 atoms): 108 s on one shared H100.", "relaxations with a learned potential, and not DFT, 2 runs (76 to 77 atoms): 1 s each on one shared H100.", "rev-vdW-DF2 relaxation of a slab in our DFT code, 9 runs (76 to 77 atoms): 35 to 96 s each on 16 vCPUs (AMD EPYC, Intel Xeon).", "rev-vdW-DF2 single point on a slab in our DFT code, with a search for lower electronic states, 5 runs (76 to 77 atoms): 22 to 413 s each on 16 vCPUs (AMD EPYC, Intel Xeon).", "a search for a fragment's poses with the learned potential PET-MAD (65 atoms): 48 s on 16 vCPUs (Intel Xeon).", "a search for a fragment's poses among spectators with the learned potential PET-MAD (77 atoms): 104 s on 16 vCPUs (AMD EPYC).", "r²SCAN+rVV10 single point on a slab in our DFT code, with a search for lower electronic states, 2 runs (76 to 77 atoms): 74 to 108 s each on 16 vCPUs (AMD EPYC, Intel Xeon).", "optB88-vdW single point on a slab in our DFT code, with a search for lower electronic states, 2 runs (76 to 77 atoms): 34 s each on 16 vCPUs (Intel Xeon).", "RPBE single point on a slab in our DFT code, with a search for lower electronic states, 2 runs (76 to 77 atoms): 16 to 28 s each on 16 vCPUs (AMD EPYC, Intel Xeon).", "rev-vdW-DF2 force constants of an adsorbate by finite differences in our DFT code (77 atoms): 69 s on 16 vCPUs (AMD EPYC)."]}